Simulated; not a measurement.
{"formula": "CsAsH2", "space_group": "Pmmn", "property": "spin–orbit splittings at the band edges", "method": {"name": "r²SCAN with spin–orbit coupling", "program": "dft", "known_error": "In our tests on 11 semiconductors with no atom heavier than tellurium, r²SCAN's split-off energies were typically 5% under the measured ones (in Carrier and Wei, arXiv:cond-mat/0403409), while its gaps are usually too narrow, and its spin splittings have had only one test against measurement (Sakano et al., arXiv:1205.3005)."}, "notes": ["The bands, and so the gap, were made self-consistent with spin–orbit coupling, with no atom moved.", "The crystal has an inversion, which with time reversal keeps every level twofold, so no band's spins are split.", "Coordinates of k are in the reciprocal axes of the conventional cell.", "The remaining notes are on the crystal's structure and ground state.", "The gap in r²SCAN+rVV10 is typically 20 to 30% too narrow, by our tests."], "values": {"r²SCAN_gap_without_the_coupling_eV": 1.96, "r²SCAN_gap_with_the_coupling_eV": 1.96, "valence_top_at": "Γ", "conduction_bottom_at": "zone-boundary point k = (0.5, 0.5, 0)", "valence_spin_splitting_meV": 0, "valence_spin_splitting_coefficient_α_eV_Å": 0, "conduction_spin_splitting_meV": 0, "conduction_spin_splitting_coefficient_α_eV_Å": 0}, "structure": {"origin_choice": 2, "cell": {"a": 4.736, "b": 5.998, "c": 7.658}, "sites": [["Cs", "2a", 0.25, 0.25, 0.2453], ["As", "2a", 0.25, 0.25, 0.7644], ["H", "4f", 0.0182, 0.25, 0.6259]], "relaxed_in": "r²SCAN+rVV10", "starting_structure": "a calculated one from the Alexandria database"}, "ground_state": {"method": "r²SCAN+rVV10", "program": "dft", "energy_above_hull_meV_per_atom": 24, "magnetic_order": "none"}, "notes_on_the_results": {"notes": ["Without the coupling, neither edge is a threefold level that lies clear of the other bands, so no split-off energy is given.", "The remaining notes are on the crystal's structure and ground state.", "The crystal's relaxation began in space group Pnma with 16 atoms in the primitive cell, and ended within 0.03 Å of the higher symmetry of space group Pmmn.", "The crystal lies 24 meV per atom above another structure of this formula, one from our own calculations in space group Amm2."]}, "run_times": {"this_property": ["r²SCAN single point, 2 runs (8 atoms): 8 s (54 k-points) and 9 s (180 k-points) on 4 vCPUs (Intel Xeon).", "r²SCAN single point with band energies, 2 runs (8 atoms, 54 k-points): 11 s (bands at 16 k-points) and 12 s (bands at 72 k-points) on 4 vCPUs (Intel Xeon).", "r²SCAN+SOC single point with band energies (8 atoms, 54 k-points, with a search for the band edges over many further k-points): 10 s on 16 vCPUs (Intel Xeon).", "Together these used 5.3 vCPU-minutes."]}}